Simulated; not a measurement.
{"material": "amorphous SiO₂/largely crystalline HfO₂ with an oxide layer of 50% Mg and 50% W, at 3.6×10¹⁴ cations/cm²", "family": "thinner and thicker dipole layers between amorphous silica and largely crystalline hafnia", "design": {"dopant": "Mg", "codopant": "W", "share": 50, "cations": 4}, "added_cations_1e14_per_cm2": {"Mg": 1.81, "W": 1.81}, "method": "Learned potentials made this structure. NEP89 quenched the two films, and PET-MAD relaxed them, and then, with every mass set to 25 u, melted the middle of the stack at 5000 K, held it at 3200 K for 4.5 ps, cooled it to 1400 K in 9 ps and then to 100 K, and relaxed it. r²SCAN at 500 eV (PAW, Γ point, dipole correction) then relaxed it for up to 12 steps, towards 0.12 eV/Å. Atoms tagged 0 stayed where the potentials put them, and those tagged 2 moved as one body. The undoped stacks' and crystalline oxides' values were calculated beforehand in the DFT code, with the same PAW files. A threshold shift is the vacuum step of a blank, which is the same stack with a layer of HfO₂, less this stack's. The blank's layer has as many cations as this one. What HSE06 adds to the blank is taken from a blank with eight. No cell was tested for whether bonds still join the silica to the hafnia.", "check_against_measurements": "At this dose the method failed its check. With La, Al and Y, mean shifts from the blank were 0.165 V off, where predicting no shift gives 0.166, though the three came out in the measured order. From the stack with no layer, which wasn't the check's zero, they were 0.05 V off. The measured values were interpolated or scaled from other doses, and the other elements and quantities are unchecked at this one. Measured with Mg alone, in other stacks: −0.2 V (Ritzenthaler et al., ICICDT 2015) and −0.5 V (Sato et al., VLSI Symposium 2008), both at unknown doses. No measured shift was compared for W.", "limits": "There is no silicon channel, gate metal or fixed charge, and the layer was put at the interface by hand. The potentials have no explicit long-range electrostatics. PET-MAD's energies favour large dipoles more than r²SCAN's do, so it probably exaggerates differences between layers. The slab's free faces can set its gap. The melt's height is fixed by an assumed volume for each oxide, which the added thickness mostly repeats.", "note": "This is one small glass. Its step scatters from glass to glass by 0.6 to 1.2 V, depending on the layer, so only the mean of many is a prediction. A state's shares are as the DFT code divides it among the atoms, and another division would give other shares.", "zero_of_the_shifts": "The blank only adds HfO₂ to HfO₂, which should shift nothing, yet its vacuum step lies 0.21 ± 0.05 V from that of the stack with no layer, for an unknown cause. So the zero of these shifts is unsure by about that much, and those from the blank were mostly more negative than the measured ones.", "threshold_shift_of_all_cells_V": {"mean": -0.209, "standard_error": 0.069, "cells": 128, "mean_from_the_stack_with_no_layer": 0.004}, "r2SCAN": {"vacuum_step_hafnia_less_silica_eV": -0.648, "slab_gap_eV": 2.351, "highest_filled_state_shares": {"O": 0.95, "Si": 0.0, "Hf": 0.05, "W": 0.0, "Mg": 0.0}, "lowest_empty_state_shares": {"O": 0.36, "Si": 0.01, "Hf": 0.04, "W": 0.59, "Mg": 0.0}, "threshold_shift_V": -0.581, "largest_force_left_eV_per_angstrom": 0.086, "dopants": {"Mg": {"effective_coordination_number": 4.3, "oxygen_bond_angstrom": 2.013, "share_of_its_oxygens_on_Si": 0.5, "share_of_its_oxygens_on_Hf": 0.7}, "W": {"effective_coordination_number": 4.45, "oxygen_bond_angstrom": 1.825, "share_of_its_oxygens_on_Si": 0.11, "share_of_its_oxygens_on_Hf": 0.67}}, "Si_O_Si_bridges": 44, "oxygens_on_one_Si": 8, "O_O_bonds": 0}, "structure_from_the_learned_potentials": {"cell_angstrom": [10.5, 10.5, 28.0], "elements": "O Si Si O O O Si O O O O Si O Si Si O Si Si O O O Si Si O O O O O O O O O Si O O O Si Si O O O Si O O O O Si O Si O Si O O O O Si O O Si Si O O Si Si O O Si O Si O O O Hf O O Hf O O Hf O O O Hf Hf Hf O O Hf O O Hf O O Hf O O O Hf O O O O O O Hf Hf O O O O O O O O O O O Hf Hf O O O O O O Hf Hf O O Hf O O Hf Hf Hf O O O O Hf O Hf Hf Hf W O W Mg O O O O O O O Mg", "tags": "110111100111101011111011101101111001010000000011000001100111110010010000122122112221122122111222111111122111211212221221112122122211222221111221111111111111", "positions_angstrom": [[1.648, 2.803, 9.811], [1.652, 8.06, 9.513], [0.545, 3.571, 8.878], [1.13, 2.811, 12.511], [10.054, 4.247, 9.991], [8.557, 2.859, 11.778], [3.839, 4.059, 13.316], [4.433, 6.752, 5.291], [5.133, 9.379, 5.787], [8.67, 8.243, 11.942], [4.847, 5.466, 9.524], [9.419, 7.085, 11.071], [7.511, 0.205, 12.174], [8.955, 9.348, 6.928], [4.722, 8.634, 13.676], [5.259, 4.156, 5.347], [3.014, 6.11, 15.14], [7.602, 9.162, 12.762], [2.023, 6.757, 16.267], [3.459, 3.548, 11.81], [9.062, 5.616, 11.822], [8.358, 6.497, 8.181], [3.495, 10.126, 11.184], [3.359, 2.908, 14.448], [7.604, 6.36, 14.659], [4.256, 7.725, 7.729], [8.703, 6.76, 9.691], [2.492, 5.166, 13.859], [6.817, 6.023, 8.105], [4.938, 10.434, 10.484], [9.918, 4.315, 14.296], [6.144, 8.395, 12.872], [6.111, 0.124, 9.405], [9.848, 2.943, 7.904], [9.446, 10.3, 8.142], [3.757, 9.408, 12.637], [4.066, 5.213, 5.725], [2.213, 2.556, 11.345], [5.896, 3.523, 7.757], [5.955, 1.586, 5.832], [10.474, 4.151, 5.614], [6.244, 3.152, 6.212], [1.408, 8.662, 7.965], [2.59, 8.597, 5.724], [10.284, 9.016, 6.002], [8.441, 7.936, 7.502], [8.678, 4.25, 10.874], [9.495, 0.652, 10.591], [6.064, 0.06, 6.446], [7.864, 3.404, 6.025], [1.165, 8.214, 6.432], [2.559, 4.74, 5.278], [1.379, 4.453, 7.781], [7.272, 1.334, 9.382], [2.745, 1.027, 11.393], [1.242, 4.994, 6.229], [0.971, 6.608, 6.26], [2.52, 6.682, 9.343], [8.785, 1.252, 11.94], [8.5, 0.202, 9.395], [7.335, 9.508, 9.578], [7.287, 4.322, 9.982], [9.262, 3.897, 6.689], [3.867, 6.323, 8.518], [2.559, 9.159, 10.287], [5.434, 0.229, 7.945], [4.122, 8.143, 6.13], [0.393, 7.65, 10.534], [6.134, 4.733, 8.819], [9.126, 5.378, 7.331], [7.634, 10.082, 6.288], [3.843, 5.244, 7.324], [1.258, 3.412, 14.421], [5.579, 7.709, 20.906], [5.578, 10.432, 20.712], [0.334, 2.517, 17.473], [9.078, 7.708, 20.904], [7.33, 5.222, 22.667], [0.369, 8.047, 17.129], [8.749, 3.501, 17.551], [9.081, 10.432, 20.713], [0.328, 2.782, 22.717], [9.078, 3.929, 22.294], [9.217, 5.205, 18.561], [7.077, 8.659, 15.958], [3.828, 5.223, 22.667], [9.077, 2.458, 20.904], [3.973, 3.043, 16.64], [3.828, 8.031, 22.719], [7.328, 2.781, 22.722], [8.672, 9.976, 18.558], [0.119, 9.311, 18.652], [9.334, 0.915, 17.062], [9.08, 9.178, 22.296], [0.329, 8.03, 22.719], [0.329, 10.473, 22.67], [9.726, 0.838, 13.212], [2.226, 5.216, 18.416], [3.507, 3.785, 18.375], [8.798, 8.432, 17.05], [6.998, 8.878, 19.041], [6.047, 7.041, 16.632], [4.013, 5.198, 16.018], [0.328, 5.223, 22.667], [2.079, 3.928, 22.294], [5.7, 7.229, 18.59], [2.178, 1.584, 17.197], [6.057, 3.622, 16.32], [7.328, 10.471, 22.669], [7.916, 1.515, 15.102], [10.455, 9.606, 15.5], [9.08, 5.182, 20.71], [3.772, 0.787, 19.177], [2.079, 10.431, 20.712], [5.579, 5.183, 20.711], [5.579, 2.458, 20.907], [7.358, 1.184, 19.005], [5.579, 3.929, 22.294], [7.328, 6.594, 21.194], [7.014, 10.333, 16.963], [3.795, 7.413, 14.416], [0.366, 6.595, 18.791], [2.079, 2.457, 20.904], [0.41, 1.326, 19.096], [3.829, 2.782, 22.72], [3.828, 1.342, 21.195], [5.557, 0.036, 18.604], [7.329, 8.03, 22.721], [2.078, 5.182, 20.711], [2.079, 9.178, 22.295], [0.491, 4.08, 18.761], [2.07, 9.194, 17.113], [0.328, 6.593, 21.193], [5.58, 9.179, 22.296], [0.327, 1.342, 21.194], [2.078, 7.709, 20.903], [3.828, 10.472, 22.67], [3.803, 6.498, 19.018], [7.456, 6.2, 19.008], [1.971, 0.094, 18.552], [5.161, 9.323, 15.077], [7.328, 1.343, 21.196], [3.828, 6.594, 21.193], [7.239, 2.102, 16.924], [9.338, 5.934, 14.813], [5.216, 1.526, 17.198], [9.519, 0.552, 15.053], [5.922, 5.309, 15.323], [5.197, 4.779, 13.552], [0.276, 1.9, 15.314], [1.581, 3.975, 16.397], [9.688, 6.033, 16.595], [4.654, 8.889, 17.967], [8.101, 9.378, 14.321], [10.345, 7.163, 14.16], [3.699, 8.594, 16.32]]}, "structure_after_r2SCAN": {"cell_angstrom": [10.5, 10.5, 28.0], "elements": "O Si Si O O O Si O O O O Si O Si Si O Si Si O O O Si Si O O O O O O O O O Si O O O Si Si O O O Si O O O O Si O Si O Si O O O O Si O O Si Si O O Si Si O O Si O Si O O O Hf O O Hf O O Hf O O O Hf Hf Hf O O Hf O O Hf O O Hf O O O Hf O O O O O O Hf Hf O O O O O O O O O O O Hf Hf O O O O O O Hf Hf O O Hf O O Hf Hf Hf O O O O Hf O Hf Hf Hf W O W Mg O O O O O O O Mg", "tags": "110111100111101011111011101101111001010000000011000001100111110010010000122122112221122122111222111111122111211212221221112122122211222221111221111111111111", "positions_angstrom": [[1.682, 2.776, 9.705], [1.709, 8.084, 9.49], [0.545, 3.571, 8.878], [1.198, 2.94, 12.335], [10.093, 4.293, 9.986], [8.601, 2.994, 11.787], [4.001, 4.106, 13.075], [4.433, 6.752, 5.291], [5.133, 9.379, 5.787], [8.766, 8.404, 11.766], [4.852, 5.472, 9.521], [9.498, 7.173, 11.021], [7.612, 0.374, 12.056], [8.955, 9.348, 6.928], [4.882, 8.724, 13.472], [5.259, 4.156, 5.347], [3.206, 6.186, 14.848], [7.713, 9.319, 12.584], [2.229, 6.909, 15.93], [3.581, 3.535, 11.599], [9.114, 5.724, 11.813], [8.358, 6.497, 8.181], [3.534, 10.19, 11.105], [3.505, 2.99, 14.226], [7.761, 6.527, 14.387], [4.256, 7.725, 7.729], [8.788, 6.744, 9.664], [2.684, 5.246, 13.57], [6.817, 6.023, 8.105], [4.98, 10.585, 10.469], [10.061, 4.414, 14.078], [6.268, 8.548, 12.616], [6.142, 0.212, 9.384], [9.848, 2.943, 7.904], [9.446, 10.3, 8.142], [3.817, 9.486, 12.541], [4.066, 5.213, 5.725], [2.284, 2.586, 11.217], [5.896, 3.523, 7.757], [5.955, 1.586, 5.832], [10.474, 4.151, 5.614], [6.244, 3.152, 6.212], [1.408, 8.662, 7.965], [2.59, 8.597, 5.724], [10.284, 9.016, 6.002], [8.441, 7.936, 7.502], [8.712, 4.351, 10.857], [9.548, 0.879, 10.446], [6.064, 0.06, 6.446], [7.864, 3.404, 6.025], [1.165, 8.214, 6.432], [2.559, 4.74, 5.278], [1.379, 4.453, 7.781], [7.28, 1.431, 9.266], [2.719, 1.04, 11.325], [1.242, 4.994, 6.229], [0.971, 6.608, 6.26], [2.528, 6.678, 9.339], [8.891, 1.404, 11.845], [8.517, 0.32, 9.344], [7.369, 9.617, 9.594], [7.311, 4.37, 9.98], [9.262, 3.897, 6.689], [3.867, 6.323, 8.518], [2.668, 9.179, 10.195], [5.434, 0.229, 7.945], [4.122, 8.143, 6.13], [0.466, 7.705, 10.506], [6.134, 4.733, 8.819], [9.126, 5.378, 7.331], [7.634, 10.082, 6.288], [3.843, 5.244, 7.324], [1.408, 3.543, 14.219], [5.771, 7.838, 20.563], [5.77, 10.561, 20.369], [0.482, 2.662, 17.2], [9.27, 7.837, 20.561], [7.522, 5.351, 22.324], [0.569, 8.177, 16.824], [8.958, 3.63, 17.212], [9.273, 10.56, 20.37], [0.52, 2.91, 22.374], [9.27, 4.058, 21.951], [9.412, 5.342, 18.221], [7.25, 8.733, 15.742], [4.02, 5.352, 22.324], [9.269, 2.586, 20.561], [4.158, 3.125, 16.376], [4.02, 8.16, 22.376], [7.52, 2.91, 22.38], [8.866, 10.083, 18.263], [0.319, 9.441, 18.33], [9.51, 1.027, 16.776], [9.272, 9.307, 21.953], [0.521, 8.159, 22.376], [0.521, 10.602, 22.327], [9.937, 0.886, 12.98], [2.402, 5.312, 18.114], [3.686, 3.882, 18.099], [9.0, 8.54, 16.756], [7.201, 8.968, 18.685], [6.186, 7.097, 16.338], [4.174, 5.267, 15.741], [0.52, 5.352, 22.324], [2.271, 4.057, 21.951], [5.878, 7.295, 18.29], [2.362, 1.74, 16.874], [6.253, 3.746, 16.053], [7.52, 10.6, 22.327], [8.115, 1.654, 14.791], [10.67, 9.712, 15.229], [9.272, 5.311, 20.367], [3.97, 0.91, 18.831], [2.271, 10.56, 20.37], [5.771, 5.312, 20.368], [5.771, 2.586, 20.564], [7.547, 1.305, 18.68], [5.771, 4.058, 21.951], [7.52, 6.722, 20.851], [7.218, 10.457, 16.648], [4.054, 7.428, 14.132], [0.563, 6.713, 18.458], [2.271, 2.586, 20.562], [0.596, 1.442, 18.767], [4.021, 2.91, 22.377], [4.02, 1.471, 20.852], [5.75, 0.138, 18.269], [7.521, 8.159, 22.378], [2.27, 5.311, 20.368], [2.271, 9.307, 21.952], [0.651, 4.195, 18.497], [2.279, 9.319, 16.814], [0.52, 6.722, 20.85], [5.772, 9.308, 21.953], [0.519, 1.471, 20.851], [2.27, 7.838, 20.56], [4.02, 10.601, 22.328], [3.967, 6.612, 18.676], [7.659, 6.312, 18.671], [2.174, 0.238, 18.214], [5.327, 9.397, 14.865], [7.52, 1.472, 20.853], [4.02, 6.722, 20.85], [7.425, 2.222, 16.611], [9.501, 6.077, 14.459], [5.415, 1.618, 16.863], [9.7, 0.648, 14.817], [6.097, 5.415, 15.032], [5.378, 4.802, 13.274], [0.455, 2.005, 15.048], [1.715, 4.164, 16.159], [9.891, 6.189, 16.236], [4.87, 8.972, 17.664], [8.253, 9.495, 14.127], [10.529, 7.262, 13.753], [3.868, 8.597, 16.072]]}, "run_times": ["melt and quench of 2 cells with the learned potential PET-MAD, 64 runs (156 atoms): 2,168 to 6,032 s each on 4 vCPUs (AMD EPYC, Intel Xeon).", "r²SCAN relaxation, 128 runs (156 atoms): 76 to 901 s each on 16 vCPUs (AMD EPYC, Intel Xeon).", "HSE06 single point, 4 runs (156 atoms): 387 to 695 s each on 16 vCPUs (AMD EPYC)."]}